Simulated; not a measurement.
{"formula": "Ca6ZrO8", "space_group": "Fm-3m", "property": "Seebeck coefficient against doping and temperature", "of": {"carriers": "holes"}, "method": {"name": "Boltzmann equation at a constant relaxation time, on r²SCAN's bands with spin–orbit coupling", "program": "The DFT code and BoltzTraP2 26.3.1"}, "notes": ["BoltzTraP2 interpolated the bands from 43 k-points that symmetry leaves distinct, and misses further points near the edges by about 1 meV.", "Each mass is that of one parabolic band with as many holes and the same conductivity or Seebeck coefficient.", "While one sign of carrier conducts, the coefficient depends on how the relaxation time changes with energy, and not on its length. The second set of values has scattering in proportion to the density of states, which in doped crystals missed measurements by more, nearly always falling short, and sometimes had the wrong sign.", "Doping only moves the Fermi level in the static crystal's bands, which is crude at 10²¹ per cm³. Phonon drag and polarons are left out, and whether the crystal can be so doped or so heated isn't calculated.", "The remaining notes are on the crystal's structure and ground state.", "The gap in r²SCAN is typically 20 to 30% too narrow, by our tests."], "caution": "Some of these results are doubtful; see the notes after them.", "values": {"net_doping_per_cm3": [1e+18, 1e+19, 1e+20, 1e+21], "seebeck_coefficient_microvolt_per_K": {"300 K": [794, 596, 398, 207], "600 K": [854, 656, 457, 259], "900 K": [887, 689, 490, 292]}, "seebeck_coefficient_with_scattering_by_density_of_states_microvolt_per_K": {"300 K": [722, 524, 330, 164], "600 K": [828, 629, 432, 240], "900 K": [873, 674, 476, 280]}, "conductivity_over_relaxation_time_1e18_per_ohm_m_s": {"300 K": [0.0056, 0.056, 0.56, 5.5], "600 K": [0.0049, 0.049, 0.49, 4.8], "900 K": [0.0043, 0.043, 0.43, 4.2]}, "fermi_level_below_the_valence_band_top_eV": {"300 K": [-0.17, -0.11, -0.05, 0.02], "600 K": [-0.4, -0.28, -0.16, -0.03], "900 K": [-0.64, -0.46, -0.28, -0.1]}, "conductivity_mass_in_electron_masses": {"300 K": [5.0, 5.0, 5.0, 5.1], "600 K": [5.8, 5.8, 5.8, 5.9], "900 K": [6.6, 6.6, 6.6, 6.8]}, "seebeck_mass_in_electron_masses": {"300 K": [10, 10, 10, 10], "600 K": [8.2, 8.2, 8.1, 7.9], "900 K": [7.0, 7.0, 7.0, 6.9]}, "highest_power_factor_over_relaxation_time_1e10_W_per_m_K2_s": {"300 K": 24, "600 K": 32, "900 K": 36}, "doping_at_that_power_factor_per_cm3": {"300 K": 1e+21, "600 K": 1e+21, "900 K": 1e+21}, "seebeck_coefficient_at_that_power_factor_microvolt_per_K": {"300 K": 207, "600 K": 259, "900 K": 292}, "gap_of_these_bands_eV": 4.6}, "structure": {"cell": {"a": 9.542}, "sites": [["Ca", "24d", 0, 0.25, 0.25], ["Zr", "4a", 0, 0, 0], ["O", "8c", 0.25, 0.25, 0.25], ["O", "24e", 0.2214, 0, 0]], "relaxed_in": "r²SCAN", "starting_structure": "a calculated one, made by putting other elements into a structure from the Materials Project or the Crystallography Open Database and relaxing it with the learned potential PET-OMat"}, "ground_state": {"method": "r²SCAN", "program": "dft", "energy_above_hull_meV_per_atom": 16, "magnetic_order": "none"}, "notes_on_the_results": {"notes": ["The holes are so heavy that they may hop rather than move in bands, which the calculation assumes.", "The bands have a gap of 4.60 eV, against a gap of 4.63 eV without spin–orbit coupling.", "Within 0.3 eV of their top, the valence bands have maxima at Γ (one valley, shared by 2 bands), at Γ (one valley, 0.05 eV lower), at X (3 valleys, 0.21 eV lower) and at X (3 valleys, 0.25 eV lower). Valleys with a barrier of under 15 meV between them count as one.", "The highest power factor is sought among the dopings of 10¹⁷ to 10²¹ per cm³ that give the coefficient the carriers' own sign, and leave the Fermi level within 0.5 eV of the gap. At 300, 600 and 900 K it is still rising at one of those limits."], "on_the_method": {"known_error": "In our only tests with gaps over 1 eV in r²SCAN, on three oxides and TiCoSb, whose gaps reach 2.2 eV, it fell short of all 14 measured coefficients, typically by a third."}}, "run_times": {"this_property": ["r²SCAN+SOC single point with band energies, 3 runs (15 atoms, 4×4×4 k-mesh): from 10 s (bands at 7 k-points) to 31 s (bands at 48 k-points) on 16 vCPUs (AMD EPYC), summing to 55 s.", "BoltzTraP2, band interpolation and Boltzmann transport (15 atoms, 18 bands, 43 irreducible k-points): 10 s on 4 vCPUs (AMD EPYC).", "BoltzTraP2, band interpolation and search for valleys (15 atoms, 18 bands, 43 irreducible k-points): 4 s on 4 vCPUs (AMD EPYC).", "Together these used 16 vCPU-minutes."]}}